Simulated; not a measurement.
{"series": "Capture at the levels of Sn_Hf–Sn_Hf in monoclinic HfO₂", "what_changes": "the charge", "about": "These values are gathered from the members' own records, and the series may have further members that aren't given here. A pair of members is compared in the methods that have both. The methods disagree on it if two put it in opposite orders, each by more than any stated margin, and it's otherwise too close to tell if one is within that margin. Signs are counted likewise. A percentage is null where the mean size is within the margin. Agreement between methods doesn't show that they're right.", "quantities": [{"quantity": "the level above the valence band, in eV", "methods_and_checks": ["DFT, in supercells of 120 to 224 sites, with the screened hybrid HSE06, r²SCAN with 1/ε∞ of exact exchange (DD-r²SCAN), the middle-range hybrid HISS and plain r²SCAN. Each has its own band edges and its own curves, along the line between the two charges' minima. A small v is a vacancy. HSE06's levels passed their lab check, missing 55 measured ones, mostly in Si, Ge and GaN, by 0.13 eV on average (10% of the gap), while HISS's and r²SCAN's failed it. HSE06's differences within a host missed by 0.14 eV, nearly their own mean size, its only three in oxides were about 0.4 eV too shallow, and no gate oxide or silicon nitride was checked."], "members": [{"member": "(+1/0)", "note": "Its own record has further notes.", "HSE06": 0.22, "DD-r²SCAN": 0.69, "HISS": 0.71}, {"member": "(0/-1)", "note": "-1 is never the stable charge. Its own record has further notes.", "HSE06": 4.7, "DD-r²SCAN": 5.26, "HISS": 5.46, "r²SCAN": 3.93}, {"member": "(-1/-2)", "note": "-1 is never the stable charge.", "HSE06": 4.22, "DD-r²SCAN": 4.76, "HISS": 4.9, "r²SCAN": 3.53}, {"member": "(-2/-3)", "note": "-3 is never the stable charge. Its own record has further notes.", "HSE06": 5.22, "DD-r²SCAN": 5.79, "HISS": 6.02, "r²SCAN": 4.42}], "agreement": {"margin": 0.03, "all methods": {"on_each_member's_sign": {"agree": 4, "disagree": 0}, "on_each_pair's_order": {"agree": 6, "disagree": 0}}, "DD-r²SCAN against HSE06": {"on_each_member's_sign": {"agree": 4, "disagree": 0}, "on_each_pair's_order": {"agree": 6, "disagree": 0}, "mean_difference": 0.535, "mean_absolute_difference_as_percent_of_the_mean_size": 14.9, "mean_absolute_difference_in_changes_between_members_as_percent_of_their_mean_size": 2.1}, "HISS against HSE06": {"on_each_member's_sign": {"agree": 4, "disagree": 0}, "on_each_pair's_order": {"agree": 6, "disagree": 0}, "mean_difference": 0.683, "mean_absolute_difference_as_percent_of_the_mean_size": 19.0, "mean_absolute_difference_in_changes_between_members_as_percent_of_their_mean_size": 6.5}, "r²SCAN against HSE06": {"on_each_member's_sign": {"disagree": 0}, "on_each_pair's_order": {"disagree": 0}, "mean_difference": -0.753, "mean_absolute_difference_as_percent_of_the_mean_size": 16.0, "mean_absolute_difference_in_changes_between_members_as_percent_of_their_mean_size": 11.0}}}, {"quantity": "the mean of the two charges' relaxation energies, in eV", "methods_and_checks": ["DFT, in supercells of 120 to 224 sites, with the screened hybrid HSE06, r²SCAN with 1/ε∞ of exact exchange (DD-r²SCAN), the middle-range hybrid HISS and plain r²SCAN. Each has its own band edges and its own curves, along the line between the two charges' minima. A small v is a vacancy. These missed their lab check: 20 in HSE06, mostly in GaN, were too large by 0.17 eV on average (53% of their mean), as an offset and not a factor, though changes within a host were good to 28%."], "members": [{"member": "(+1/0)", "note": "Its own record has further notes. HSE06's, DD-r²SCAN's and HISS's rest on an extended curve.", "HSE06": 1.09, "DD-r²SCAN": 1.27, "HISS": 1.38}, {"member": "(0/-1)", "note": "-1 is never the stable charge. Its own record has further notes. r²SCAN's rests on an extended curve.", "HSE06": 1.15, "DD-r²SCAN": 1.25, "HISS": 1.37, "r²SCAN": 0.98}, {"member": "(-1/-2)", "note": "-1 is never the stable charge.", "HSE06": 1.13, "DD-r²SCAN": 1.2, "HISS": 1.26, "r²SCAN": 1.02}, {"member": "(-2/-3)", "note": "-3 is never the stable charge. Its own record has further notes. HSE06's, DD-r²SCAN's, HISS's and r²SCAN's rest on an extended curve.", "HSE06": 1.27, "DD-r²SCAN": 1.37, "HISS": 1.47, "r²SCAN": 1.12}], "agreement": {"margin": 0.03, "all methods": {"on_each_member's_sign": {"agree": 4, "disagree": 0}}, "DD-r²SCAN against HSE06": {"on_each_member's_sign": {"agree": 4, "disagree": 0}, "mean_difference": 0.113, "mean_absolute_difference_as_percent_of_the_mean_size": 9.7, "mean_absolute_difference_in_changes_between_members_as_percent_of_their_mean_size": 58.9}, "HISS against HSE06": {"on_each_member's_sign": {"agree": 4, "disagree": 0}, "mean_difference": 0.21, "mean_absolute_difference_as_percent_of_the_mean_size": 18.1, "mean_absolute_difference_in_changes_between_members_as_percent_of_their_mean_size": 89.3}, "r²SCAN against HSE06": {"on_each_member's_sign": {"disagree": 0}, "on_each_pair's_order": {"disagree": 0}, "mean_difference": -0.143, "mean_absolute_difference_as_percent_of_the_mean_size": 12.1, "mean_absolute_difference_in_changes_between_members_as_percent_of_their_mean_size": 42.9}}}, {"quantity": "the classical barrier to capturing an electron, in eV, where the level is in the gap and the curves give one under 2.5", "methods_and_checks": ["DFT, in supercells of 120 to 224 sites, with the screened hybrid HSE06, r²SCAN with 1/ε∞ of exact exchange (DD-r²SCAN), the middle-range hybrid HISS and plain r²SCAN. Each has its own band edges and its own curves, along the line between the two charges' minima. A small v is a vacancy. These missed their lab check: half of 16 in HSE06 were 0.12 to 2.3 eV where the measured activation energy is under 0.09, so a high one doesn't show that the real capture is slow."], "members": [{"member": "(+1/0)", "note": "Its own record has further notes. HSE06's is over 2.5."}, {"member": "(0/-1)", "note": "-1 is never the stable charge. Its own record has further notes. HSE06's, DD-r²SCAN's, HISS's and r²SCAN's rest on an extended curve.", "HSE06": 0.0, "DD-r²SCAN": 0.01, "HISS": 0.01, "r²SCAN": 0.01}, {"member": "(-1/-2)", "note": "-1 is never the stable charge.", "HSE06": 0.05, "HISS": 0.05, "r²SCAN": 0.0}, {"member": "(-2/-3)", "note": "-3 is never the stable charge. Its own record has further notes. DD-r²SCAN's and r²SCAN's rest on an extended curve.", "DD-r²SCAN": 0.05}]}, {"quantity": "the classical barrier to capturing a hole, in eV, where the level is in the gap and the curves give one under 2.5", "methods_and_checks": ["DFT, in supercells of 120 to 224 sites, with the screened hybrid HSE06, r²SCAN with 1/ε∞ of exact exchange (DD-r²SCAN), the middle-range hybrid HISS and plain r²SCAN. Each has its own band edges and its own curves, along the line between the two charges' minima. A small v is a vacancy. These missed their lab check: half of 16 in HSE06 were 0.12 to 2.3 eV where the measured activation energy is under 0.09, so a high one doesn't show that the real capture is slow."], "members": [{"member": "(+1/0)", "note": "Its own record has further notes. HSE06's, DD-r²SCAN's and HISS's rest on an extended curve.", "DD-r²SCAN": 0.06, "HISS": 0.08}, {"member": "(0/-1)", "note": "-1 is never the stable charge. Its own record has further notes. HSE06's is over 2.5."}, {"member": "(-1/-2)", "note": "-1 is never the stable charge."}, {"member": "(-2/-3)", "note": "-3 is never the stable charge. Its own record has further notes. HSE06's is over 2.5."}]}]}